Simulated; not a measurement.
{"formula": "SiSeS", "space_group": "Cmmm", "property": "band gap", "method": {"name": "HSE06, without phonons or spin–orbit coupling, but for the values that name the coupling", "program": "dft", "known_error": "In our tests on 150 semiconductors to which it gave 1 to 4 eV, HSE06 missed the measured gap by 0.3 eV on average, and was up to about 1 eV too narrow in ionic ones."}, "notes": ["HSE06's band edges were sought on its k-mesh, at points where the ground state's bands lie at or near their edges, and where its own levels pointed to a narrower gap. So a place that symmetry doesn't fix is usually taken from those bands, and is only rough.", "Coordinates of k are in the reciprocal axes of the conventional cell."], "values": {"band_gap_eV": 3.04, "gap_type": "indirect, but nearly direct", "valence_top_at": "near k = (0, 0.38, 0)", "conduction_bottom_at": "Γ", "least_direct_gap_eV": 3.07, "least_direct_gap_at": "Γ", "band_gap_with_spin_orbit_eV": 3.04}, "structure": {"cell": {"a": 9.968, "b": 8.499, "c": 3.508}, "sites": [["Si", "4g", 0.139, 0, 0], ["Se", "4h", 0.2869, 0, 0.5], ["S", "4i", 0, 0.1907, 0]], "relaxed_in": "r²SCAN+rVV10", "starting_structure": "a calculated one from the Alexandria database"}, "ground_state": {"method": "r²SCAN+rVV10", "program": "dft", "energy_above_hull_meV_per_atom": 16, "band_gap_eV": 2.41, "magnetic_order": "none"}, "notes_on_the_results": {"notes": ["At their nearest, the two edges' k-points lie 0.28 Å⁻¹ apart.", "Spin–orbit coupling doesn't change the gap in r²SCAN on this structure, and so is taken not to change HSE06's."]}, "run_times": {"this_property": ["HSE06 single point with band energies (6 atoms, 64 k-points, bands at 2 k-points): 11 s on 16 vCPUs (AMD EPYC).", "r²SCAN single point, 2 runs (6 atoms): 6 s (64 k-points) and 10 s (288 k-points) on 4 vCPUs (AMD EPYC).", "r²SCAN single point with band energies, 2 runs (6 atoms, 64 k-points): 6 s (bands at 11 k-points) and 10 s (bands at 95 k-points) on 4 vCPUs (AMD EPYC).", "r²SCAN+SOC single point with band energies (6 atoms, 64 k-points, with a search for the band edges over many further k-points): 6 s on 16 vCPUs (AMD EPYC).", "Together these used 6.7 vCPU-minutes.", "Of these, the runs added for a study of the band edges with spin–orbit coupling (methods run: r²SCAN, r²SCAN+SOC) used 3.7 vCPU-minutes.", "A calculation may also rest on runs that weren't added for it."]}}